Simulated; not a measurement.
{"formula": "La6MnTe2", "space_group": "P-62m", "property": "orbital make-up of the electronic states", "method": {"name": "r²SCAN+rVV10, with Löwdin's projections of the states", "program": "our DFT code", "known_error": "In our tests on 61 crystals, our DFT code and VASP agreed within 0.05 eV on a centre and 1 point on a share nine times in ten, but another choice of orbitals often changes a share by 10 to 60% of itself, and typically moves a centre by 0.1 eV, or by 0.3 for an early metal's d and 0.7 for a metal's p."}, "notes": ["Our DFT code projects the states on free atoms' orbitals, made orthogonal by Löwdin's method, and our own script averages over energy, so counts and shares are approximate.", "A shell's centre is the mean energy of the middle 80% of its filled states, over all its element's atoms, and its marks are the means around their 10% and 90% points. Its count includes its share of the bonds, so a formally empty shell has one too.", "Energies are from the Fermi level, and states are counted down to −12 eV, or −17 for La 5d, Te 5s and Te 5p. A shell may have gaps between its marks, so its centre is a mean and needn't be a level. Weight in a distant band can pull a mark far out, and the centre too.", "Densities of states are of both spins, and are converged to about 5%, except beside narrow peaks and in dips. Those at the Fermi level are averaged over about 0.1 eV, so beside a steep edge they take in its tail.", "The rest of the states lies in shells that aren't named, such as most elements' outer s, or in no orbital, as between the atoms. Most metals' empty p shells aren't projected on, so their neighbours' counts and shares take in part of that weight.", "The d shell of La is wide enough to take in part of the neighbours' states, so its weight in the filled states and at the Fermi level can be too high.", "The f shell of La is empty in the free atom, so its count is mixed in from other states, and its weight in the filled states and at the Fermi level depends much on the projection.", "These states are calculated without spin–orbit coupling, which would split Te 5p.", "The remaining notes are on the crystal's structure and ground state.", "r²SCAN+rVV10 can give a metal moments that are too large, or that the real one lacks, and can choose the wrong order."], "values": {"filled_shells": {"La 5d": {"electrons_per_atom": 2.4, "centre_eV": -1.45, "lower_mark_eV": -4.8, "upper_mark_eV": -0.2}, "La 4f": {"electrons_per_atom": 0.1, "centre_eV": -1.19, "lower_mark_eV": -3.9, "upper_mark_eV": -0.1}, "Mn 3d": {"electrons_per_atom": 5.4, "centre_eV": -3.2, "lower_mark_eV": -3.4, "upper_mark_eV": -1.4}, "Te 5s": {"electrons_per_atom": 1.6, "centre_eV": -12.11, "lower_mark_eV": -12.3, "upper_mark_eV": -12.0}, "Te 5p": {"electrons_per_atom": 4.3, "centre_eV": -3.99, "lower_mark_eV": -4.6, "upper_mark_eV": -2.9}}, "states_at_the_fermi_level_per_eV_per_atom": 0.91, "mean_states_per_eV_per_atom_in_ranges_from_the_fermi_level": {"−1.5 to 0 eV": 0.96, "−0.3 to 0 eV": 0.96, "0 to 0.3 eV": 0.92, "0 to 1.5 eV": 1.37}, "shares_at_the_fermi_level_percent": {"La 5d": 71, "La 4f": 8, "Mn 3d": 7, "Te 5p": 1, "the rest": 13}, "states_at_the_fermi_level_per_eV_per_atom_of_its_element": {"La 5d": 0.97, "La 4f": 0.1, "Mn 3d": 0.58, "Te 5s": 0.009, "Te 5p": 0.06}}, "structure": {"cell": {"a": 8.753, "c": 4.321}, "sites": [["La", "3f", 0.4154, 0, 0], ["La", "3g", 0.753, 0, 0.5], ["Mn", "1a", 0, 0, 0], ["Te", "2d", "1/3", "2/3", 0.5]], "relaxed_in": "r²SCAN+rVV10", "starting_structure": "a calculated one from the Alexandria database"}, "ground_state": {"method": "r²SCAN+rVV10", "program": "our DFT code", "energy_above_hull_meV_per_atom": 41, "magnetic_order": "ferrimagnetic"}, "notes_on_the_results": {"notes": ["Within 1.5 eV of the Fermi level the density of states, per eV and atom and averaged over about 0.1 eV, is highest (2.43) at the upper end of that range. Within 1.5 eV of the Fermi level it is lowest (0.44) at the lower end of that range."]}, "run_times": {"this_property": ["Our DFT code, r²SCAN+rVV10 single point with density of states (9 atoms, 200 k-points, 1,215-point k-mesh for the density of states, spin-polarised): 85 s on 16 vCPUs (AMD EPYC)."]}}